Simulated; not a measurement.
{"formula": "Mg2Au8Ge", "space_group": "Immm", "property": "plasma frequency and Fermi velocity", "method": {"name": "r²SCAN", "program": "The DFT code and BoltzTraP2 26.3.1", "known_error": "In our tests on 28 metals, its plasma frequencies missed the measured ones by 13% in the median and were mostly too high, most of all in the magnets Fe and FeSn, at 1.7 and 2.6 times the measured."}, "notes": ["BoltzTraP2 interpolated the bands from 3306 irreducible k-points. The sums over the Fermi surface are at 300 K, without spin–orbit coupling. The plasma frequency is Drude's, unscreened. All electrons are taken to have one mean free path λ, which isn't calculated. Correlations that make electrons heavier are left out."], "structure": {"cell": {"a": 4.61, "b": 6.207, "c": 13.74}, "sites": [["Mg", "4i", 0, 0, 0.1871], ["Au", "4g", 0, 0.2357, 0], ["Au", "4j", 0.5, 0, 0.3141], ["Au", "8l", 0, 0.2708, 0.3627], ["Ge", "2c", 0.5, 0.5, 0]], "relaxed_in": "r²SCAN", "starting_structure": "a calculated one from the Alexandria database"}, "values": {"plasma_frequency_eV": 6.17, "rms_fermi_velocity_1e5_m_per_s": 9.49, "resistivity_times_mean_free_path_1e-16_ohm_m2": 12.8, "lowest_plasma_frequency_eV": 5.65, "highest_plasma_frequency_eV": 6.51, "resistivity_times_mean_free_path_along_best_axis_1e-16_ohm_m2": 11.8, "resistivity_times_mean_free_path_along_worst_axis_1e-16_ohm_m2": 15.2}, "ground_state": {"method": "r²SCAN", "program": "dft", "energy_above_hull_meV_per_atom": 67, "magnetic_order": "none"}, "notes_on_the_results": {"notes": ["The plasma frequency is 6.51 eV along b, 6.32 along a and 5.65 along c, with a root mean square of 6.17. On their own k-mesh, these sums have 0.29 states per eV and atom at the Fermi level.", "The resistivity times λ is 11.8 × 10⁻¹⁶ Ω m² along a, 12.0 along b and 15.2 along c, with a harmonic mean of 12.8."]}, "run_times": {"this_property": ["r²SCAN single point with band energies, 13 runs (11 atoms, 240 k-points): from 13 s (bands at 77 k-points) to 36 s (bands at 827 k-points) on 16 vCPUs (AMD EPYC), summing to 5.3 min.", "BoltzTraP2, band interpolation and Boltzmann transport, 4 runs (11 atoms, 6 bands): from 12 s (77 irreducible k-points) to 19 s (1,178 irreducible k-points) on 4 vCPUs (AMD EPYC), summing to 61 s.", "BoltzTraP2, band interpolation and Boltzmann transport (11 atoms, 6 bands, 3,306 irreducible k-points): 51 s on 32 vCPUs (AMD EPYC).", "Together these used 1.9 vCPU-hours."]}}